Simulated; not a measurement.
{"about": "The threshold displacement energy is the least kinetic energy that one atom of a crystal has to be given for a defect to be left behind. It decides which ions and electrons damage the crystal in plasma etching, ion implantation and electron microscopy, and it depends strongly on the direction of the kick.", "case": "P, bonded to 4 Ga, in GaP (zinc blende structure), kicked in one direction (about 3° off [1 1 0], 33° from pointing at a bonded neighbour)", "series": ["Displacing P, bonded to 4 Ga, in GaP (zinc blende structure), as the kick's direction (indexed in cubic axes) changes", "Displacing an atom X, bonded to 4 A, in crystals AX of the zinc blende structure, with the kick's direction fixed (about 3° off [1 1 0], 33° from pointing at a bonded neighbour), as the crystal changes"], "method": "Born–Oppenheimer molecular dynamics in r²SCAN, in VASP (plane waves to 300 eV, the PAW files Ga, P, one mean-value k-point, no spin, and Gaussian smearing of 0.1 eV), in a cell of 144 atoms at the lattice constants of r²SCAN. One atom of the relaxed crystal is given the kick, and our own velocity Verlet integrator moves the atoms on VASP's forces. Friction on the half of the atoms that lie farthest from the kick stands in for the rest of the crystal. A trajectory ends once every atom is back on a site of its own element, though not necessarily its first one, or once the damage has stopped changing. What is left is then relaxed, and counts as damage if an atom is still out of place and the cell lies over 0.5 eV above the perfect one. The kick is raised in strides of 20%, or more while no atom gets far, and the first stride that leaves damage is halved. Where an atom first went over 1.8 bonds and came back, at under two thirds of the threshold, the kicks 9.5% on either side are tried too.", "limits": "The nuclei are classical and start at rest, with no thermal or zero-point motion, which would blur the threshold. The electrons stay in their lowest state without spin, so excited states and doping play no part. The cell as a whole is neutral, though a vacancy and an interstitial in it can take opposite charges. Damage counts as lasting if it's still there at the end, however small the barrier to its healing, so much of it may not survive at room temperature. A stronger kick doesn't always leave more damage, and a narrow window of damage can be missed between the kicks that were tried, or below them.", "tests_of_the_method": "The cell's size, the friction and the rules for ending a trajectory were tested without DFT, on 180 thresholds in eight classical models of Si, diamond, SiC, GaN, CdTe, quartz and MgO, against longer runs in cells of about 4,000 atoms with no friction, and with the damage relaxed in both. Of the thresholds for any damage, 60% were the same and 86% within 20%, but 8% differed by over a factor of 1.5, and those for a vacancy and an interstitial did about as well. In the same models a search in steps of 9.5% found a lower window of damage in a tenth of the cases, a median 30% lower. The PAW files' errors at short range are from two free atoms' energy in r²SCAN, in VASP at 400 eV, less that with all electrons, in PySCF. Of 24 relaxed vacancy–interstitial pairs that were drawn at random (in Al2O3, AlN, GaAs, Ge, MgO, Si3N4, SiC, SiGe, SiO2), and run for 0.5 ps at about 250 K, 24 lasted. ", "lab_check": "In tetrahedral semiconductors this method passed its check against measurements. It sets r²SCAN's least threshold for a vacancy and an interstitial, over 10 to 16 directions, against one study's least threshold for each atom, as measured by irradiation with electrons: Si in Si, 10.4 against 12.9 eV (−19%, Loferski and Rappaport, Phys. Rev. 111, 432 (1958)); Ge in Ge, 9.52 against 14.5 eV (−34%, Loferski and Rappaport, Phys. Rev. 111, 432 (1958)); C in diamond, 31.1 against 35 eV (−11%, Phys. Rev. B 14, 3690 (1976)); C in SiC (3C), 18 against 21 eV (−14%, Limoge, C. R. Physique 9, 370 (2008)); As in GaAs, 10.4 against 10 eV (+4%, Barry et al., IEEE Trans. Nucl. Sci. 37, 1726 (1990)); P in InP, 10.4 against 8 eV (+30%, Massarani and Bourgoin, Phys. Rev. B 34, 2470 (1986)); Ga in GaN, 23.7 against 19 eV (+25%, IEEE Trans. Nucl. Sci. (2002)). The median error is 19%, against a pass mark of 25%. Of the 13 pairs whose measured values differ by a factor of 1.5 or more, 11 are in the right order, against a mark of 80%, and the error in their log ratios is 32% of those ratios' size, against a mark of 50%. Our rule for an empty site was changed after InP's first results had been seen. That is 7 of the 14 atoms that were planned, and the rest were left out for their cost and their little use in chips. Indium in InP wasn't among them, as its two measurements disagree (3 to 4 eV, and 6.7), but our 10.4 eV is at least 55% over both, and with 6.7 the pairs' order would just miss its mark. Our damage may be among any element and has to last only a picosecond or less, whereas a measurement is put down to one element, and sees only defects that last far longer.", "crystal_in_r²SCAN": {"name": "GaP (zinc blende structure)", "axes_in_which_directions_are_indexed_Å": {"a": [5.467, 0.0, 0.0], "b": [0.0, 5.467, 0.0], "c": [0.0, 0.0, 5.467]}, "volume_per_atom_Å³": 20.42, "masses_Da": {"Ga": 69.72, "P": 30.97}, "shortest_distance_between_the_supercell's_images_Å": 15.9, "the_struck_atom's_bonds_Å": {"Ga": [2.37, 2.37, 2.37, 2.37]}, "the_struck_atom's_Bader_charge": -0.8, "mean_Bader_charges": {"Ga": 0.8, "P": -0.8}}, "direction": {"name": "about 3° off [1 1 0], 33° from pointing at a bonded neighbour", "unit_vector": [0.73, 0.683, -0.04], "atoms_near_its_line": [{"element": "Ga", "ahead_Å": 1.99, "aside_Å": 1.29}, {"element": "P", "ahead_Å": 3.86, "aside_Å": 0.2}, {"element": "Ga", "ahead_Å": 3.87, "aside_Å": 2.36}]}, "threshold_displacement_energy_in_r²SCAN": {"for_any_lasting_damage": {"eV": 15.0, "between_eV": [14.3, 15.7]}, "for_a_vacancy_and_an_interstitial": {"eV": 18.0, "between_eV": [17.2, 18.8]}, "about": "Each is the middle of the two kicks that it lies between. The second needs an empty site: one that is left over when as many sites as possible are each given an atom of their own, within 0.8 of their shortest bond, or 0.65 for an atom of another element that has a nearer site. The second is usually sought up to three times the first, or 153 eV. The first also counts switched bonds and swapped atoms, if they cost over 0.5 eV. Either counts damage among any of the crystal's elements, and not only the struck one."}, "kicks_tried_in_r²SCAN": [{"kick_eV": 6.91, "outcome": "no damage: the crystal healed", "farthest_move_of_the_struck_atom_Å": 1.6, "most_kinetic_energy_of_another_atom_eV": 1.6, "fs": 161, "steps": 46, "drift_in_energy_as_percent_of_the_kick": 0.4}, {"kick_eV": 8.29, "outcome": "no damage: the crystal healed", "farthest_move_of_the_struck_atom_Å": 1.87, "most_kinetic_energy_of_another_atom_eV": 1.9, "fs": 177, "steps": 52, "drift_in_energy_as_percent_of_the_kick": -0.3}, {"kick_eV": 9.95, "outcome": "no damage: the crystal healed", "farthest_move_of_the_struck_atom_Å": 2.11, "most_kinetic_energy_of_another_atom_eV": 2.2, "fs": 205, "steps": 60, "drift_in_energy_as_percent_of_the_kick": 0.5}, {"kick_eV": 11.9, "outcome": "no damage: the crystal healed", "farthest_move_of_the_struck_atom_Å": 2.35, "most_kinetic_energy_of_another_atom_eV": 2.6, "fs": 442, "steps": 131, "drift_in_energy_as_percent_of_the_kick": 0.5}, {"kick_eV": 14.3, "outcome": "no damage: the crystal healed", "farthest_move_of_the_struck_atom_Å": 2.76, "most_kinetic_energy_of_another_atom_eV": 3.0, "fs": 403, "steps": 103, "drift_in_energy_as_percent_of_the_kick": 0.1}, {"kick_eV": 15.7, "outcome": "damage with no empty site (atoms between sites or sharing one: 1 Ga and 1 P)", "farthest_move_of_the_struck_atom_Å": 3.87, "most_kinetic_energy_of_another_atom_eV": 3.2, "stored_energy_eV": 4.31, "fs": 848, "steps": 185, "drift_in_energy_as_percent_of_the_kick": -2.2}, {"kick_eV": 17.2, "outcome": "damage with no empty site (atoms between sites or sharing one: 1 Ga and 1 P)", "farthest_move_of_the_struck_atom_Å": 4.73, "most_kinetic_energy_of_another_atom_eV": 3.4, "stored_energy_eV": 4.31, "fs": 1101, "steps": 237, "drift_in_energy_as_percent_of_the_kick": -2.0}, {"kick_eV": 18.8, "outcome": "damage (empty sites: 1 P; atoms between sites or sharing one: 1 Ga and 1 P)", "farthest_move_of_the_struck_atom_Å": 5.56, "most_kinetic_energy_of_another_atom_eV": 3.6, "stored_energy_eV": 7.11, "fs": 620, "steps": 150, "drift_in_energy_as_percent_of_the_kick": -1.6}, {"kick_eV": 20.6, "outcome": "damage (empty sites: 1 P; atoms between sites or sharing one: 1 Ga and 1 P)", "farthest_move_of_the_struck_atom_Å": 7.89, "most_kinetic_energy_of_another_atom_eV": 3.9, "stored_energy_eV": 7.4, "fs": 608, "steps": 153, "drift_in_energy_as_percent_of_the_kick": -1.6}], "course_of_the_weakest_damaging_kick_in_r²SCAN": {"kick_eV": 15.7, "columns": ["fs", "the struck atom's distance from its site, Å", "its kinetic energy, eV", "the cell's potential energy, eV"], "rows": [[3.43, 0.34, 14.9, 0.79], [5.79, 0.56, 13.34, 2.33], [8.31, 0.78, 10.91, 4.63], [12.7, 1.1, 7.48, 7.06], [17.69, 1.38, 7.59, 5.19], [25.9, 1.83, 6.71, 5.72], [40.01, 2.48, 3.18, 9.69], [57.92, 3.02, 1.47, 11.35], [86.61, 3.49, 0.3, 11.48], [133.57, 3.58, 0.85, 12.54], [192.74, 3.46, 0.56, 10.5], [291.88, 3.39, 0.53, 10.67], [437.97, 2.62, 0.4, 10.22], [650.37, 2.42, 0.02, 8.15]], "highest_potential_energy": {"eV": 13.25, "as_percent_of_the_kick": 84, "fs": 112.7, "the_struck_atom's_distance_from_its_site_Å": 3.61}, "most_kinetic_energy_of_another_atom": {"element": "Ga", "eV": 3.2, "fs": 22.6}, "closest_approaches_Å": {"Ga–Ga": 2.27, "Ga–P": 1.72, "P–P": 1.94}, "error_of_the_PAW_files_for_two_free_atoms_that_close_as_percent_of_the_kick": {"Ga–P": 1.9, "P–P": -0.2}}, "what_it_leaves_in_r²SCAN": {"kick_eV": 15.7, "the_struck_atom_ends": "between sites, 2.2 Å from its start", "empty_sites": [], "atoms_out_of_place": 2, "those_atoms": [{"atom": "the struck P (number 1)", "moved_Å": 2.2, "nearest_site": "Ga", "from_that_site_Å": 1.21, "neighbours_Å": [["P", 2.22], ["P", 2.22], ["Ga", 2.27], ["Ga", 2.75]]}, {"atom": "another Ga (number 92)", "moved_Å": 1.8, "nearest_site": "P", "from_that_site_Å": 1.16, "neighbours_Å": [["P", 2.27], ["Ga", 2.42], ["Ga", 2.42], ["P", 2.53]]}], "atoms_that_took_a_like_atom's_site": 0, "stored_energy_eV": 4.31, "stored_as_percent_of_the_kick": 27}, "what_the_weakest_kick_that_empties_a_site_leaves_in_r²SCAN": {"kick_eV": 18.8, "the_struck_atom_ends": "sharing a site of Ga with an atom of Ga, 4.8 Å from its start", "empty_sites": [{"element": "P", "from_the_struck_atom's_site_Å": 0.0}], "atoms_out_of_place": 2, "those_atoms": [{"atom": "the struck P (number 1)", "moved_Å": 4.84, "nearest_site": "Ga", "from_that_site_Å": 1.39, "from_the_nearest_empty_site_or_its_periodic_image_Å": 4.84, "shares_that_site_with_number": 94, "neighbours_Å": [["P", 2.17], ["P", 2.2], ["Ga", 2.23]]}, {"atom": "another Ga (number 94)", "moved_Å": 0.98, "nearest_site": "Ga", "from_that_site_Å": 0.98, "from_the_nearest_empty_site_or_its_periodic_image_Å": 4.15, "shares_that_site_with_number": 1, "neighbours_Å": [["P", 2.23], ["P", 2.26], ["P", 2.27]]}], "atoms_that_took_a_like_atom's_site": 0, "stored_energy_eV": 7.11, "stored_as_percent_of_the_kick": 38}, "energies_by_method": {"about": "Single points in VASP, without spin, on the r²SCAN structures from the kick of 15.7 eV, each less the perfect cell's energy in the same method. They show how far the methods agree on the energies behind the threshold, and aren't thresholds themselves.", "potential_energy_of_its_highest_frame": {"r²SCAN": {"eV": 13.25}, "PBEsol": {"eV": 11.6, "percent_over_r²SCAN": -12.4}, "RPBE": {"eV": 12.09, "percent_over_r²SCAN": -8.7}, "HSE06": {"eV": 13.44, "percent_over_r²SCAN": 1.5}, "with_other_settings": {"r²SCAN on four k-points": {"eV": 13.18, "percent_over_r²SCAN": -0.5}, "r²SCAN at 500 eV, with the PAW files Ga_d_GW, P_h": {"eV": 13.21, "percent_over_r²SCAN": -0.3}}, "the_methods_agree_on_its_sign": true}, "energy_stored_in_the_relaxed_damage": {"r²SCAN": {"eV": 4.31}, "PBEsol": {"eV": 3.74, "percent_over_r²SCAN": -13.3}, "RPBE": {"eV": 3.9, "percent_over_r²SCAN": -9.4}, "HSE06": {"eV": 4.34, "percent_over_r²SCAN": 0.7}, "with_other_settings": {"r²SCAN on four k-points": {"eV": 4.28, "percent_over_r²SCAN": -0.8}, "r²SCAN at 500 eV, with the PAW files Ga_d_GW, P_h": {"eV": 4.4, "percent_over_r²SCAN": 2.0}}, "the_methods_agree_on_its_sign": true}, "spin": "In r²SCAN, a start from parallel moments on the atoms around the damage finds no lower state with spin."}, "projectiles_from_r²SCAN's_threshold_for_any_damage": {"about": "The least energy with which each could hand a free atom of this element 15.0 eV, in one head-on collision. These aren't a real ion's thresholds: it loses energy on its way in and pushes on several atoms at once, but in a compound can hand on more by way of another element's atom.", "ions_eV": {"H": 123.0, "He": 37.0, "B": 19.6, "F": 15.9, "Ar": 15.2, "As": 18.1, "Xe": 24.3}, "electron_keV": 180.0}, "structures": {"about": "Lengths are in Å, positions are Cartesian, and atoms are counted from 0.", "primitive_cell": {"symbols": ["Ga", "P"], "cell": [[0.0, 2.7334, 2.7334], [2.7334, 0.0, 2.7334], [2.7334, 2.7334, 0.0]], "positions": [[5.4668, 5.4668, 5.4668], [1.3667, 1.3667, 1.3667]]}, "struck_atom_of_the_primitive_cell": 1, "supercell_in_primitive_vectors": [[-5, 2, 2], [-2, 5, -1], [2, 1, -5]], "struck_atom_of_the_supercell": {"number": 1, "starts_at": [15.034, -9.567, -1.367]}, "supercell_after_the_kick_of_15.7_eV": {"symbols": ["Ga", "P", "Ga", "P", "Ga", "P", "Ga", "P", "Ga", "P", "Ga", "P", "Ga", "P", "Ga", "P", "Ga", "P", "Ga", "P", "Ga", "P", "Ga", "P", "Ga", "P", "Ga", "P", "Ga", "P", "Ga", "P", "Ga", "P", "Ga", "P", "Ga", "P", "Ga", "P", "Ga", "P", "Ga", "P", "Ga", "P", "Ga", "P", "Ga", "P", "Ga", "P", "Ga", "P", "Ga", "P", "Ga", "P", "Ga", "P", "Ga", "P", "Ga", "P", "Ga", "P", "Ga", "P", "Ga", "P", "Ga", "P", "Ga", "P", "Ga", "P", "Ga", "P", "Ga", "P", "Ga", "P", "Ga", "P", "Ga", "P", "Ga", "P", "Ga", "P", "Ga", "P", "Ga", "P", "Ga", "P", "Ga", "P", "Ga", "P", "Ga", "P", "Ga", "P", "Ga", "P", "Ga", "P", "Ga", "P", "Ga", "P", "Ga", "P", "Ga", "P", "Ga", "P", "Ga", "P", "Ga", "P", "Ga", "P", "Ga", "P", "Ga", "P", "Ga", "P", "Ga", "P", "Ga", "P", "Ga", "P", "Ga", "P", "Ga", "P", "Ga", "P", "Ga", "P"], "cell": [[10.9336, -8.2002, -8.2002], [10.9336, -8.2002, 8.2002], [-10.9336, -8.2002, 8.2002]], "positions": [[19.14, -5.46, 2.74], [15.68, -10.21, 0.64], [19.15, -8.22, 5.5], [14.99, -12.16, 1.46], [19.19, -10.96, 8.19], [15.02, -15.0, 4.09], [21.93, -8.17, 8.17], [17.77, -12.31, 4.16], [19.15, -13.67, 10.9], [15.03, -17.77, 6.82], [13.69, -2.73, -0.02], [9.61, -6.85, -4.07], [13.65, -5.41, 2.78], [9.58, -9.57, -1.38], [16.39, -2.72, 2.73], [12.47, -6.99, -1.3], [13.65, -8.18, 5.52], [9.57, -12.31, 1.37], [16.4, -5.43, 5.51], [12.22, -9.63, 1.47], [13.63, -10.93, 8.21], [9.56, -15.04, 4.08], [16.4, -8.2, 8.2], [12.23, -12.33, 4.2], [19.14, -5.46, 8.19], [15.01, -9.54, 4.17], [13.64, -13.72, 10.84], [9.52, -17.79, 6.81], [16.4, -10.94, 10.89], [12.27, -15.06, 6.85], [19.18, -8.19, 10.85], [15.01, -12.3, 6.85], [13.68, -16.37, 13.65], [9.51, -20.49, 9.55], [10.96, -2.73, 2.7], [6.84, -6.84, -1.37], [8.18, -8.18, 5.48], [4.11, -12.31, 1.38], [10.92, -5.45, 5.47], [6.84, -9.58, 1.35], [13.65, -2.72, 5.48], [9.58, -6.85, 1.35], [8.19, -10.91, 8.22], [4.16, -15.11, 4.13], [10.88, -8.14, 8.21], [6.83, -12.3, 4.09], [13.66, -5.45, 8.22], [9.54, -9.57, 4.14], [16.4, -2.73, 8.21], [12.29, -6.83, 4.12], [10.96, -10.92, 10.95], [6.85, -15.01, 6.81], [13.68, -8.21, 10.95], [9.54, -12.29, 6.86], [16.4, -5.5, 10.95], [12.26, -9.53, 6.86], [10.92, -13.68, 13.65], [6.69, -17.73, 9.66], [13.78, -11.04, 13.69], [9.51, -15.09, 9.57], [5.49, -5.48, 5.34], [1.36, -9.59, 1.38], [8.22, -2.75, 5.34], [4.1, -6.88, 1.32], [10.9, -0.01, 5.47], [6.85, -4.11, 1.34], [5.45, -8.17, 8.2], [1.38, -12.35, 4.12], [8.06, -5.32, 8.13], [4.11, -9.56, 4.09], [10.9, -2.72, 8.2], [6.85, -6.87, 4.04], [8.2, -8.16, 10.93], [4.11, -12.3, 6.82], [10.91, -5.46, 10.93], [6.82, -9.55, 6.85], [13.67, -2.75, 10.95], [9.49, -6.76, 6.84], [8.2, -10.92, 13.65], [4.16, -14.95, 9.67], [11.02, -8.25, 13.68], [6.83, -12.29, 9.58], [13.72, -5.54, 13.68], [9.57, -9.55, 9.58], [10.92, -10.96, 16.39], [6.88, -14.97, 12.4], [5.57, -0.11, 5.5], [1.32, -4.12, 1.34], [8.21, 2.75, 5.45], [4.09, -1.37, 1.35], [2.77, -5.39, 8.16], [-1.39, -9.59, 4.09], [4.9, -2.17, 6.59], [1.36, -6.84, 4.07], [8.12, -0.03, 8.16], [4.08, -4.18, 3.96], [2.73, -8.19, 10.93], [-1.3, -12.35, 6.84], [5.49, -5.42, 10.96], [1.39, -9.56, 6.8], [8.15, -2.76, 10.95], [4.12, -6.78, 6.8], [10.92, -0.02, 10.93], [6.7, -3.96, 6.65], [5.46, -8.19, 13.66], [1.4, -12.3, 9.55], [8.24, -5.49, 13.69], [4.1, -9.55, 9.56], [10.95, -2.75, 13.66], [6.81, -6.77, 9.55], [8.21, -8.21, 16.39], [4.1, -12.27, 12.33], [11.03, -5.55, 16.4], [6.83, -9.54, 12.28], [8.2, -10.94, 19.14], [4.1, -15.01, 15.06], [5.47, 5.47, 5.46], [1.36, 1.37, 1.39], [2.81, -0.07, 8.57], [-1.36, -4.09, 4.09], [5.49, 2.75, 8.18], [1.45, -1.42, 4.14], [0.0, -5.47, 10.94], [-4.08, -9.59, 6.85], [2.63, -2.74, 11.1], [-1.35, -6.84, 6.84], [5.47, 0.1, 11.1], [1.34, -4.11, 6.81], [2.71, -5.49, 13.71], [-1.3, -9.55, 9.51], [5.45, -2.73, 13.71], [1.42, -6.78, 9.56], [2.72, -8.24, 16.39], [-1.32, -12.31, 12.24], [5.47, -5.48, 16.39], [1.36, -9.56, 12.3], [5.47, -8.22, 19.1], [1.35, -12.29, 15.05], [-0.05, 0.02, 10.99], [-4.09, -4.07, 6.84], [-0.04, -2.71, 13.72], [-4.09, -6.82, 9.54], [-0.05, -5.5, 16.4], [-4.03, -9.55, 12.17]]}}, "run_times": ["r²SCAN relaxation of the crystal's own cell in VASP (2 atoms): 31 s on 16 vCPUs (AMD EPYC).", "r²SCAN relaxation in VASP (144 atoms): 185 s on 32 vCPUs (AMD EPYC).", "a leg of a r²SCAN trajectory in VASP, 13 runs (144 atoms): 432 to 3,678 s each on 32 vCPUs (AMD EPYC, Intel Xeon).", "r²SCAN relaxation after a trajectory, in VASP, 4 runs (144 atoms): 218 to 418 s each on 32 vCPUs (AMD EPYC, Intel Xeon).", "single points in VASP (r²SCAN, PBEsol, RPBE), 3 runs (144 atoms): 117 to 160 s each on 32 vCPUs (AMD EPYC, Intel Xeon).", "single point in VASP (r²SCAN), 7 runs (144 atoms): 161 to 563 s each on 32 vCPUs (AMD EPYC, Intel Xeon).", "single points in VASP (r²SCAN, HSE06), 3 runs (144 atoms): 1,074 to 1,522 s each on 32 vCPUs (AMD EPYC, Intel Xeon).", "r²SCAN single point in VASP, with Bader's charges by critic2 (144 atoms): 121 s on 32 vCPUs (AMD EPYC)."]}